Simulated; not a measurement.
{"formula": "Ba2ZnZrTe5", "space_group": "Cmc2_1", "property": "Bader charges", "method": {"name": "r²SCAN+rVV10, with Bader's analysis of the density", "program": "our DFT code", "known_error": "In our tests on over 100 crystals, our DFT code's and VASP's mean charges of an element differed by 0.01 e in the median, and by about 0.3 e at most, in perchlorates, where our DFT code's match a calculation with all the electrons."}, "notes": ["Sites are numbered by element in the order of the structure's list, and are given only where an element's atoms differ by 0.05 e or more.", "A Bader charge is not an oxidation state: in a salt it's usually smaller, and in an alloy it also counts how the atoms share the space.", "Our own script averages the atoms' charges, and gives any maximum of the density on a bond between two like atoms of a non-metal or metalloid to those atoms.", "The values leave out spin–orbit coupling.", "The remaining notes are on the crystal's structure and ground state.", "The ground state's two gaps alone don't show whether spin–orbit coupling has inverted the bands.", "With spin–orbit coupling a gap in r²SCAN+rVV10 is usually too narrow, unless the bands are inverted, so it needn't be nearer the real one than the gap without."], "caution": "The crystal's structure or ground state is in some doubt; see the notes after the results.", "values": {"mean_charges_e": {"Ba": 1.4, "Zn": 0.55, "Zr": 1.84, "Te": -1.04}, "charges_of_unlike_sites_e": {"Te1": -0.81, "Te2": -1.1, "Te3": -1.08, "Te4": -1.16, "Te5": -1.04}, "mean_basin_volumes_Å3": {"Ba": 28.0, "Zn": 16.9, "Zr": 15.7, "Te": 43.2}}, "structure": {"cell": {"a": 4.41, "b": 19.943, "c": 13.859}, "sites": [["Ba", "4a", 0, 0.1146, 0], ["Ba", "4a", 0, 0.1263, 0.3764], ["Zn", "4a", 0, 0.4386, 0.248], ["Zr", "4a", 0, 0.2053, 0.6737], ["Te", "4a", 0, 0.058, 0.6412], ["Te", "4a", 0, 0.2888, 0.0339], ["Te", "4a", 0, 0.3043, 0.3193], ["Te", "4a", 0, 0.3487, 0.6852], ["Te", "4a", 0, 0.4997, 0.4114]], "relaxed_in": "r²SCAN+rVV10", "starting_structure": "a calculated one from the Alexandria database"}, "ground_state": {"method": "r²SCAN+rVV10", "program": "our DFT code", "energy_above_hull_meV_per_atom": 25, "magnetic_order": "none"}, "notes_on_the_results": {"notes": ["The remaining notes are on the crystal's structure and ground state.", "In r²SCAN+rVV10, a gap as narrow as this crystal's is often half the real one, or less."]}, "run_times": {"this_property": ["Our DFT code, r²SCAN+rVV10 single point with Bader charges (18 atoms, 80 k-points): 38 s on 16 vCPUs (AMD EPYC)."]}}